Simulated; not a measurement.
{"material": "amorphous SiO₂/largely crystalline HfO₂ with an oxide layer of 75% Sr and 25% Te", "family": "dipole layers between amorphous silica and largely crystalline hafnia", "design": {"dopant": "Te", "codopant": "Sr", "share": 75}, "added_cations_1e14_per_cm2": {"Sr": 5.44, "Te": 1.81}, "method": "Learned potentials made this structure. NEP89 quenched the two films, and PET-MAD relaxed them, and then, with every mass set to 25 u, melted the middle of the stack at 5000 K, held it at 3200 K for 4.5 ps, cooled it to 1400 K in 9 ps and then to 100 K, and relaxed it. r²SCAN at 500 eV (PAW, Γ point, dipole correction) then relaxed it for up to 12 steps, towards 0.12 eV/Å. Atoms tagged 0 stayed where the potentials put them, and those tagged 2 moved as one body. The undoped stacks' and crystalline oxides' values were calculated beforehand in the DFT code, with the same PAW files. A threshold shift is the vacuum step of a blank, which is the same stack with a layer of HfO₂, less this stack's.", "check_against_measurements": "This method missed its check: for six elements, differences between mean shifts were 0.32 V off, where 0.25 was allowed and predicting no change gives 0.44. That supports a large change's direction, and not its size. The other quantities are unchecked. Measured with Sr alone, in other stacks: the most negative of five caps of unknown dose (Kirsch et al., Applied Physics Letters, 2008), whose shifts were 0.25 to 0.6 V in size (Sivasubramani et al., VLSI Symposium 2007). No measured shift was compared for Te.", "limits": "There is no silicon channel, gate metal or fixed charge, and the layer was put at the interface by hand. The potentials have no explicit long-range electrostatics. PET-MAD's energies favour large dipoles more than r²SCAN's do, so it probably exaggerates differences between layers. The slab's free faces can set its gap. The melt's height is fixed by an assumed volume for each oxide, which the added thickness mostly repeats.", "note": "This is one small glass. Its step scatters from glass to glass by 0.6 to 1.2 V, depending on the layer, so only the mean of many is a prediction. A state's shares are as the DFT code divides it among the atoms, and another division would give other shares.", "zero_of_the_shifts": "The blank only adds HfO₂ to HfO₂, which should shift nothing, yet its vacuum step lies 0.26 ± 0.05 V from that of the stack with no layer, for an unknown cause. So the zero of these shifts is unsure by about that much, and those from the blank were mostly more negative than the measured ones.", "threshold_shift_of_all_cells_V": {"mean": -1.175, "standard_error": 0.09, "cells": 128, "mean_from_the_stack_with_no_layer": -0.911}, "r2SCAN": {"vacuum_step_hafnia_less_silica_eV": 1.069, "slab_gap_eV": 2.847, "highest_filled_state_shares": {"O": 0.95, "Si": 0.0, "Hf": 0.05, "Te": 0.0, "Sr": 0.0}, "lowest_empty_state_shares": {"O": 0.44, "Si": 0.03, "Hf": 0.01, "Te": 0.51, "Sr": 0.01}, "threshold_shift_V": -2.898, "largest_force_left_eV_per_angstrom": 0.071, "dopants": {"Sr": {"effective_coordination_number": 4.6, "oxygen_bond_angstrom": 2.481, "share_of_its_oxygens_on_Si": 0.68, "share_of_its_oxygens_on_Hf": 0.29}, "Te": {"effective_coordination_number": 2.88, "oxygen_bond_angstrom": 1.871, "share_of_its_oxygens_on_Si": 0.33, "share_of_its_oxygens_on_Hf": 0.17}}, "Si_O_Si_bridges": 42, "oxygens_on_one_Si": 12, "O_O_bonds": 0}, "structure_from_the_learned_potentials": {"cell_angstrom": [10.5, 10.5, 29.0], "elements": "O O Si O O Si O O O O Si Si O Si O O Si Si Si O Si O O O Si Si O O O O Si Si O O O O Si O O O O O Si O Si Si O Si O O O O Si O O O O O O O O Si O Si Si Si O O Si O O O O O Hf O O O O O O Hf Hf Hf Hf O Hf Hf O O O O O O O Hf O Hf O O O O O O Hf O Hf Hf O O Hf O Hf O O O O O Hf Hf Hf O O Hf O O O Hf O O O Hf Hf O O Hf O O O O Hf Hf O O Te Sr Sr O Sr O O O Sr Sr O Te Sr O O O O O", "tags": "100111001101111001110010100101000110100000010100001100010110011111110101211221212111122111112222212112211222112221221111111122221112212212112222111111111111111111", "positions_angstrom": [[2.304, 6.028, 12.241], [4.109, 6.675, 7.213], [1.584, 4.051, 7.736], [8.699, 8.662, 11.928], [2.487, 10.069, 9.637], [3.029, 3.552, 10.295], [2.352, 7.379, 5.46], [8.678, 5.124, 7.353], [3.193, 2.054, 9.761], [8.757, 3.215, 9.421], [1.629, 8.667, 6.18], [1.085, 6.77, 11.467], [0.051, 5.918, 10.665], [1.367, 8.872, 9.371], [6.739, 10.33, 11.969], [1.655, 8.47, 7.806], [7.398, 9.168, 8.269], [2.56, 4.635, 12.995], [8.154, 10.012, 11.23], [6.661, 2.163, 10.79], [3.836, 0.393, 6.038], [2.869, 3.189, 7.268], [6.457, 0.724, 18.184], [0.127, 3.354, 7.572], [0.832, 0.648, 16.454], [7.943, 5.652, 5.989], [7.91, 9.407, 5.169], [1.973, 7.819, 10.535], [6.96, 10.434, 7.349], [0.345, 7.512, 12.772], [5.672, 6.67, 7.633], [6.789, 10.482, 5.728], [5.194, 10.15, 5.488], [10.342, 8.981, 9.672], [1.684, 4.029, 14.145], [5.534, 3.272, 6.394], [9.225, 7.602, 13.072], [0.074, 8.82, 5.692], [6.182, 8.06, 8.328], [6.534, 6.389, 6.301], [7.602, 4.289, 5.117], [2.514, 9.981, 5.786], [3.943, 3.288, 6.038], [4.948, 0.2, 10.131], [9.007, 8.393, 5.895], [5.691, 0.987, 11.416], [3.984, 0.674, 7.643], [2.973, 6.073, 6.207], [8.116, 2.613, 7.02], [3.692, 1.853, 5.284], [8.658, 3.464, 12.002], [1.934, 4.264, 9.326], [9.042, 3.619, 7.867], [3.614, 4.779, 5.384], [7.008, 1.477, 5.084], [5.07, 6.871, 10.789], [8.846, 6.849, 5.342], [2.57, 3.472, 11.846], [7.004, 5.137, 10.889], [8.65, 8.45, 7.493], [5.913, 5.393, 8.601], [3.641, 0.629, 9.224], [8.937, 0.949, 11.073], [8.277, 2.435, 10.778], [7.722, 4.778, 12.299], [5.525, 5.476, 10.22], [8.52, 6.116, 12.758], [4.465, 4.276, 10.361], [7.038, 2.917, 5.854], [7.742, 9.492, 9.754], [1.665, 5.462, 6.958], [4.656, 1.264, 12.563], [0.419, 6.004, 23.91], [9.196, 4.22, 18.277], [2.574, 4.238, 19.718], [8.059, 7.745, 21.901], [5.339, 0.75, 22.096], [10.374, 6.216, 16.491], [8.103, 2.493, 23.856], [3.987, 9.538, 20.245], [0.414, 2.504, 23.915], [5.254, 9.521, 18.638], [2.575, 7.76, 19.748], [0.031, 5.995, 18.488], [5.178, 5.992, 18.463], [0.412, 9.506, 23.916], [6.811, 4.244, 23.483], [7.789, 7.744, 19.807], [9.172, 9.435, 20.285], [4.0, 0.738, 18.239], [6.458, 7.808, 18.114], [6.643, 6.033, 19.942], [8.059, 4.242, 21.898], [8.103, 9.49, 23.862], [5.338, 4.249, 22.093], [1.561, 7.755, 23.487], [0.088, 0.752, 22.099], [2.637, 0.756, 19.746], [2.809, 7.761, 21.9], [4.005, 2.487, 20.184], [7.97, 4.324, 15.667], [8.059, 0.741, 21.903], [5.338, 7.753, 22.095], [9.178, 2.552, 20.266], [5.278, 2.527, 18.502], [0.086, 7.754, 22.1], [4.223, 2.5, 22.382], [6.81, 7.745, 23.486], [9.289, 0.736, 18.501], [5.186, 6.127, 16.178], [1.559, 0.754, 23.49], [8.108, 5.989, 23.856], [9.474, 2.499, 22.384], [6.673, 2.516, 19.972], [5.662, 2.498, 23.91], [2.854, 9.506, 23.861], [3.944, 4.225, 18.237], [1.168, 4.216, 18.167], [7.809, 4.286, 19.752], [10.429, 9.431, 18.625], [10.432, 2.526, 18.605], [1.455, 2.454, 19.979], [1.326, 0.73, 18.072], [7.8, 0.758, 19.795], [2.81, 4.252, 21.897], [2.86, 6.004, 23.851], [2.857, 2.508, 23.859], [9.476, 5.998, 22.384], [3.961, 7.831, 18.275], [9.142, 7.766, 18.315], [3.987, 6.0, 20.172], [9.472, 9.501, 22.388], [6.808, 0.744, 23.488], [6.658, 9.494, 20.07], [5.666, 5.998, 23.907], [4.226, 6.001, 22.379], [9.193, 5.996, 20.212], [0.088, 4.249, 22.099], [1.494, 5.995, 19.968], [1.462, 9.547, 19.999], [1.564, 4.252, 23.485], [4.222, 9.502, 22.386], [5.661, 9.498, 23.914], [2.809, 0.758, 21.904], [7.022, 2.974, 14.866], [3.419, 2.084, 14.449], [1.132, 7.997, 15.461], [1.201, 7.786, 18.204], [7.989, 6.825, 16.316], [4.038, 4.824, 13.739], [10.474, 9.766, 16.556], [5.446, 2.782, 15.832], [8.871, 6.967, 9.668], [3.998, 8.67, 11.698], [3.562, 7.686, 14.225], [4.936, 6.435, 14.361], [10.401, 4.13, 15.564], [6.613, 4.27, 13.395], [8.976, 8.033, 14.546], [10.464, 2.023, 16.487], [1.948, 0.507, 15.338], [6.424, 4.288, 18.191]]}, "structure_after_r2SCAN": {"cell_angstrom": [10.5, 10.5, 29.0], "elements": "O O Si O O Si O O O O Si Si O Si O O Si Si Si O Si O O O Si Si O O O O Si Si O O O O Si O O O O O Si O Si Si O Si O O O O Si O O O O O O O O Si O Si Si Si O O Si O O O O O Hf O O O O O O Hf Hf Hf Hf O Hf Hf O O O O O O O Hf O Hf O O O O O O Hf O Hf Hf O O Hf O Hf O O O O O Hf Hf Hf O O Hf O O O Hf O O O Hf Hf O O Hf O O O O Hf Hf O O Te Sr Sr O Sr O O O Sr Sr O Te Sr O O O O O", "tags": "100111001101111001110010100101000110100000010100001100010110011111110101211221212111122111112222212112211222112221221111111122221112212212112222111111111111111111", "positions_angstrom": [[2.368, 6.052, 12.177], [4.109, 6.675, 7.213], [1.584, 4.051, 7.736], [8.736, 8.689, 11.914], [2.485, 10.105, 9.616], [3.04, 3.568, 10.306], [2.352, 7.379, 5.46], [8.678, 5.124, 7.353], [3.203, 2.075, 9.755], [8.768, 3.22, 9.409], [1.629, 8.667, 6.18], [1.142, 6.768, 11.401], [0.124, 5.931, 10.561], [1.384, 8.896, 9.366], [6.767, 10.343, 11.945], [1.655, 8.47, 7.806], [7.398, 9.168, 8.269], [2.672, 4.695, 12.989], [8.188, 10.029, 11.22], [6.697, 2.175, 10.779], [3.836, 0.393, 6.038], [2.869, 3.189, 7.268], [6.616, 0.897, 18.186], [0.127, 3.354, 7.572], [0.988, 0.762, 16.466], [7.943, 5.652, 5.989], [7.91, 9.407, 5.169], [2.023, 7.829, 10.477], [6.96, 10.434, 7.349], [0.399, 7.525, 12.678], [5.672, 6.67, 7.633], [6.789, 10.482, 5.728], [5.194, 10.15, 5.488], [10.362, 9.018, 9.678], [1.844, 4.123, 14.19], [5.534, 3.272, 6.394], [9.302, 7.623, 13.045], [0.074, 8.82, 5.692], [6.182, 8.06, 8.328], [6.534, 6.389, 6.301], [7.602, 4.289, 5.117], [2.514, 9.981, 5.786], [3.943, 3.288, 6.038], [4.965, 0.227, 10.124], [9.007, 8.393, 5.895], [5.718, 1.008, 11.415], [3.984, 0.674, 7.643], [2.973, 6.073, 6.207], [8.116, 2.613, 7.02], [3.692, 1.853, 5.284], [8.73, 3.482, 11.966], [1.948, 4.264, 9.317], [9.042, 3.619, 7.867], [3.614, 4.779, 5.384], [7.008, 1.477, 5.084], [5.131, 6.89, 10.773], [8.846, 6.849, 5.342], [2.599, 3.509, 11.855], [7.023, 5.115, 10.886], [8.65, 8.45, 7.493], [5.913, 5.393, 8.601], [3.653, 0.649, 9.233], [8.974, 0.96, 11.045], [8.309, 2.445, 10.774], [7.791, 4.79, 12.282], [5.55, 5.476, 10.227], [8.589, 6.157, 12.648], [4.476, 4.29, 10.343], [7.038, 2.917, 5.854], [7.758, 9.495, 9.747], [1.665, 5.462, 6.958], [4.696, 1.304, 12.56], [0.557, 6.172, 23.915], [9.348, 4.38, 18.26], [2.72, 4.399, 19.724], [8.197, 7.914, 21.906], [5.477, 0.918, 22.101], [10.521, 6.394, 16.514], [8.242, 2.662, 23.86], [4.125, 9.7, 20.231], [0.552, 2.673, 23.92], [5.406, 9.689, 18.639], [2.728, 7.933, 19.758], [0.178, 6.164, 18.52], [5.322, 6.154, 18.499], [0.55, 9.675, 23.921], [6.95, 4.413, 23.488], [7.927, 7.914, 19.82], [9.302, 9.609, 20.281], [4.151, 0.911, 18.239], [6.604, 7.968, 18.109], [6.785, 6.199, 19.95], [8.198, 4.411, 21.902], [8.242, 9.659, 23.866], [5.477, 4.418, 22.098], [1.699, 7.924, 23.492], [0.227, 0.92, 22.104], [2.785, 0.912, 19.756], [2.947, 7.93, 21.905], [4.137, 2.658, 20.185], [8.132, 4.488, 15.615], [8.197, 0.91, 21.908], [5.477, 7.921, 22.1], [9.323, 2.723, 20.254], [5.427, 2.689, 18.538], [0.225, 7.923, 22.105], [4.362, 2.669, 22.387], [6.948, 7.914, 23.49], [9.441, 0.903, 18.502], [5.313, 6.268, 16.11], [1.697, 0.923, 23.495], [8.247, 6.158, 23.861], [9.613, 2.668, 22.389], [6.816, 2.683, 19.991], [5.801, 2.666, 23.915], [2.993, 9.675, 23.865], [4.092, 4.398, 18.245], [1.322, 4.382, 18.158], [7.962, 4.446, 19.756], [10.57, 9.596, 18.648], [10.583, 2.684, 18.609], [1.595, 2.607, 19.966], [1.479, 0.845, 18.074], [7.948, 0.926, 19.803], [2.948, 4.421, 21.902], [2.998, 6.173, 23.856], [2.995, 2.676, 23.863], [9.615, 6.167, 22.388], [4.111, 7.984, 18.274], [9.292, 7.927, 18.332], [4.127, 6.168, 20.175], [9.611, 9.67, 22.392], [6.946, 0.913, 23.492], [6.792, 9.661, 20.068], [5.804, 6.167, 23.912], [4.365, 6.17, 22.383], [9.334, 6.158, 20.207], [0.227, 4.418, 22.104], [1.639, 6.163, 19.972], [1.594, 9.711, 20.024], [1.702, 4.421, 23.49], [4.36, 9.67, 22.39], [5.8, 9.666, 23.918], [2.948, 0.927, 21.908], [7.217, 3.068, 14.932], [3.564, 2.18, 14.527], [1.342, 8.133, 15.586], [1.359, 7.959, 18.207], [8.125, 6.958, 16.373], [4.182, 4.925, 13.638], [10.593, 9.903, 16.556], [5.61, 2.925, 15.819], [8.856, 6.994, 9.757], [4.01, 8.672, 11.718], [3.729, 7.751, 14.122], [5.106, 6.51, 14.299], [10.58, 4.302, 15.647], [6.737, 4.266, 13.407], [9.065, 8.058, 14.512], [10.658, 2.158, 16.468], [2.124, 0.554, 15.37], [6.581, 4.451, 18.189]]}, "run_times": ["melt and quench of 2 cells with the learned potential PET-MAD, 64 runs (162 atoms): 2,706 to 5,179 s each on 4 vCPUs (AMD EPYC, Intel Xeon).", "r²SCAN relaxation, 128 runs (162 atoms): 121 to 1,333 s each on 16 vCPUs (AMD EPYC, Intel Xeon).", "HSE06 single point, 4 runs (162 atoms): 609 to 1,243 s each on 16 vCPUs (AMD EPYC, Intel Xeon)."]}